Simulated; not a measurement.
{"subject": "A step of wet etching: the Si–O bond of SiH₂(OH)–OSiH₃, attacked in water by H₃PO₄, with 3 further water molecules", "context": "The cluster is a free molecule that stands for one site of hydrogen silsesquioxane, with no lattice to hold it. The etchant is met in hot phosphoric acid. Clusters and etchants are crossed systematically, so this needn't be a workable etch, and one step's rate isn't a film's etch rate.", "cluster_smiles": "O[SiH2:1][O:2][SiH3]", "etchant_smiles": "[OH:3]P(O)(O)=O", "numbered_atoms": "1 is the centre, 2 leaves it, and 3 or an atom like it attacks. Protons on N, O, S and halogens are free to move, so the names are of the starting forms.", "total_charge": 0, "method": {"search": "A learned potential (OrbMol-v2), with a correction for the solvent that we fitted to DFT, searched at random for the complexes, intermediates and saddles, with protons passing directly or by way of the other molecules. It kept only paths on which the named etchant breaks the named bond, though a water may bind the centre too, and which leave the cluster's other bonds whole. So an attack by another of the molecules, on another bond or on a capping group may be faster. Most of that search ran on a quicker network that we taught to copy the potential, which then refined the lowest. All structures are closed shells, so no path by way of radicals, or of the solid's own electrons and holes, was searched.", "structures_and_vibrations": "B3LYP-D4 in PySCF, in a C-PCM continuum of water with SMD's radii (but at least 2 Å for metals), then converged the lowest candidates, followed each saddle downhill to both its ends by relaxations in short steps, and gave the vibrations, by differences of its forces. Its basis is def2-SVP on H to F, and def2-TZVP on heavier atoms without the main groups' f functions, with diffuse functions on N, chalcogens and halogens. Every structure, vibration and energy here is from DFT or beyond. ", "energies": "Final energies are single points by PySCF, in the def2-TZVPD basis with density fitting, in SMD's continuum of water at 25 °C, with SMD18's radii for Br and I and at least 2 Å for each metal. Elements past Kr have def2's scalar-relativistic core potentials, and there is no other relativity, no spin–orbit coupling and no counterpoise correction. The second continuum is C-PCM, with 1.2 times the van der Waals radii (1.32 Å for H, and at least 2.4 Å for metals) and no surface tensions. The values in a vacuum are on the same structures. There most ions with two or more negative charges don't bind their last electrons, which only the basis holds in. CCSD(T) is a composite estimate of its basis limit in a vacuum, with ωB97M-V's solvation energy added: Hartree–Fock in quadruple zeta, MP2's correlation extrapolated from triple and quadruple zeta (both by PySCF), and Psi4's DLPNO-CCSD(T) less its local MP2 in triple zeta, with its normal cut-offs, but for a tight one on pairs and looser ones on triples. The bases are jun-cc-pV(n+d)Z for H, B to F and Al to Cl, cc-pwCVnZ for the d block, and aug-cc-pwCVnZ less its highest diffuse shell for the heavier p block, with core potentials from Cu on. The d block's outer cores and the heavier p block's d shells are correlated, and other cores are frozen. On 14 small reactions of ours, the local approximation was 0.014 eV (0.6% of their mean size) from canonical CCSD(T) on average, and at most 0.04 eV (3%), and bound every complex a little too weakly.", "charges_and_bond_orders": "Charges, Wiberg's bond orders (both in intrinsic atomic orbitals) and frontier levels are ωB97M-V's in SMD. Atoms are numbered by their lines in that point's own structure, and angles are in degrees.", "free_energies": "A free energy adds to each method's energy the zero-point and thermal terms of a rigid rotor and harmonic oscillator, with Grimme's free-rotor entropy for soft modes, at 1 mol/L. Each state is the lowest arrangement that was found for it, with no symmetry number or entropy of conformers, so values are for one bond. Changes of conformer and of hydrogen bonds, the moves of protons away from an intermediate's centre or within the reactants' and products' complexes, and a metal's uptake of water are all taken to be fast.", "barriers_and_rates": "The barrier is the largest rise in free energy along the path, from the separate reactants, their complex, or any intermediate that is reached before that rise's top. B3LYP-D4, with estimated thermal terms, judges which minima off the path are so reached. But where such a minimum seemed deep enough to raise the barrier, and its way in lay within about 30 kJ/mol of that top, ωB97M-V at 25 °C settles it for all methods. Every method's barrier is along the path that is lowest by ωB97M-V, which needn't be its own lowest. Rates are Eyring's, with no tunnelling or recrossing. The continuum is that of pure water at 25 °C at every temperature, which is a rough stand-in for a hot or concentrated bath, and its own entropy is counted in the energy. Bringing molecules together costs a gas's entropy here, so a barrier from the separate reactants probably grows too fast with temperature, by roughly 15 kJ/mol in 100 K, and these rates give no reliable activation energy."}, "known_errors": "These calculations missed their check against measurements, in every method. On 31 measured rates of molecules in water, ωB97M-V's barriers are 13 kJ/mol (17%) off on average, which is over a hundredfold in rate. It orders 49 of 53 clearly different pairs of molecules' rates rightly, but its differences are about as far off as the measured ones are large. Against 19 etch rates of Si, Ge and their compounds, each taken as one site's barrier, it's 27 kJ/mol (30%) off, and orders only 16 of 21 clear pairs rightly, so it doesn't predict selectivities. Its 22 activation energies are 30 kJ/mol (51%) too low on average. No molecule tested an oxidation, fluoride's attack on Si, or any bond of Si or Ge but Si–O, and nothing tested HfO₂, ZrO₂, a low-k film or any III–V compound but AlN. For Si–O bonds, ωB97M-V's barriers are 13 kJ/mol (19%) too high on average for four methylsiloxanes with H₃O⁺ and OH⁻, but 30 (30%) too low against six etch rates of silica. In our own tests, three new searches in place of the one, with an earlier and less thorough way of following them up, moved 102 barriers by 4 kJ/mol (6%) on average, 13 of them by over 10, and by at most 26. Converging and vibrating the structures again in a triple-zeta basis on every atom moved 21 smaller cases' barriers by 1.2 kJ/mol (1.4%) on average, and by at most 4. The forces leave out the grid's response. Adding it, on a finer grid, moved 34 structures' free energies by 0.3 kJ/mol on average (0.4% of a typical barrier), and by at most 3.", "separate_reactants": {"about": "The zero of every level is the cluster alone at 1 mol/L, and the etchant together with its waters at 1 mol/L, each in the continuum.", "cluster": {"centre": "Si2", "centre's_charge": 1.41, "centre's_neighbours": [{"atoms": "Si2–O3", "group": "O(Si), which leaves", "length_ang": 1.636, "bond_order": 0.73, "charge": -1.02, "hydrogen_bonds_accepted": 0}, {"atoms": "Si2–O1", "group": "OH", "length_ang": 1.65, "bond_order": 0.77, "charge": -0.91, "hydrogen_bonds_accepted": 0, "angle_from_the_leaving_atom": 112}, {"atoms": "Si2–H6", "group": "H", "length_ang": 1.478, "bond_order": 0.87, "charge": -0.2, "angle_from_the_leaving_atom": 107}, {"atoms": "Si2–H7", "group": "H", "length_ang": 1.476, "bond_order": 0.88, "charge": -0.2, "angle_from_the_leaving_atom": 110}], "highest_filled_eV": -10.91, "lowest_empty_eV": 0.917, "imaginary_modes_counted_as_real_per_cm": ["26i"]}, "etchant_with_its_waters": {"molecules": "H₃PO₄ + 3 H₂O", "highest_filled_eV": -11.023, "imaginary_modes_counted_as_real_per_cm": ["14i"]}}, "mechanism": "associative: the centre takes a new group, and the bond breaks afterwards", "lowest_path_found": [{"point": "the reactants' complex", "molecules": "H₃PO₄ + Si₂H₆O₂ + 3 H₂O", "free_energy_at_25_C_kJ_per_mol": {"ωB97M-V": 23.8, "PBE0-D3(BJ)": 15.1, "r²SCAN-D4": 14.6, "LC-ωPBE-D3(BJ)": 21.9, "ωB97M-V in C-PCM": 23.1}, "energy_without_thermal_terms_by_ωB97M-V_kJ_per_mol": -43.7, "centre": "Si2", "centre's_charge": 1.37, "centre's_neighbours": [{"atoms": "Si2–O3", "group": "O(Si), which leaves", "length_ang": 1.65, "bond_order": 0.71, "charge": -1.01, "hydrogen_bonds_accepted": 1}, {"atoms": "Si2–O1", "group": "OH", "length_ang": 1.645, "bond_order": 0.77, "charge": -0.9, "hydrogen_bonds_accepted": 1, "angle_from_the_leaving_atom": 111}, {"atoms": "Si2–H14", "group": "H", "length_ang": 1.476, "bond_order": 0.88, "charge": -0.19, "angle_from_the_leaving_atom": 106}, {"atoms": "Si2–H15", "group": "H", "length_ang": 1.476, "bond_order": 0.89, "charge": -0.18, "angle_from_the_leaving_atom": 110}]}, {"point": "saddle 1", "what": "Between the two ends of its descents, Si2–O5 forms.", "unstable_mode_per_cm": "82i", "that_mode_mostly_changes": ["Si2–O5"], "free_energy_at_25_C_kJ_per_mol": {"ωB97M-V": 63.6, "PBE0-D3(BJ)": 64.1, "r²SCAN-D4": 59.6, "LC-ωPBE-D3(BJ)": 66.2, "ωB97M-V in C-PCM": 60.0}, "energy_without_thermal_terms_by_ωB97M-V_kJ_per_mol": -10.0, "centre": "Si2", "centre's_charge": 1.35, "centre's_neighbours": [{"atoms": "Si2–O3", "group": "O(Si), which leaves", "length_ang": 1.668, "bond_order": 0.69, "charge": -1.01, "hydrogen_bonds_accepted": 1}, {"atoms": "Si2–O1", "group": "OH", "length_ang": 1.692, "bond_order": 0.68, "charge": -0.85, "hydrogen_bonds_accepted": 2, "angle_from_the_leaving_atom": 117}, {"atoms": "Si2–O5", "group": "O(P)", "length_ang": 2.192, "bond_order": 0.23, "charge": -1.0, "hydrogen_bonds_accepted": 0, "angle_from_the_leaving_atom": 83}, {"atoms": "Si2–H14", "group": "H", "length_ang": 1.506, "bond_order": 0.81, "charge": -0.26, "angle_from_the_leaving_atom": 100}, {"atoms": "Si2–H15", "group": "H", "length_ang": 1.47, "bond_order": 0.87, "charge": -0.19, "angle_from_the_leaving_atom": 115}]}, {"point": "intermediate 1", "what": "an adduct", "molecules": "Si₂H₉PO₆ + 3 H₂O", "free_energy_at_25_C_kJ_per_mol": {"ωB97M-V": 60.4, "PBE0-D3(BJ)": 57.5, "r²SCAN-D4": 52.6, "LC-ωPBE-D3(BJ)": 60.4, "ωB97M-V in C-PCM": 55.4}, "energy_without_thermal_terms_by_ωB97M-V_kJ_per_mol": -12.2, "centre": "Si2", "centre's_charge": 1.35, "centre's_neighbours": [{"atoms": "Si2–O3", "group": "O(Si), which leaves", "length_ang": 1.691, "bond_order": 0.65, "charge": -1.01, "hydrogen_bonds_accepted": 1}, {"atoms": "Si2–O1", "group": "OH", "length_ang": 1.711, "bond_order": 0.66, "charge": -0.85, "hydrogen_bonds_accepted": 2, "angle_from_the_leaving_atom": 120}, {"atoms": "Si2–O5", "group": "O(P)", "length_ang": 1.941, "bond_order": 0.36, "charge": -0.97, "hydrogen_bonds_accepted": 0, "angle_from_the_leaving_atom": 86}, {"atoms": "Si2–H14", "group": "H", "length_ang": 1.526, "bond_order": 0.78, "charge": -0.29, "angle_from_the_leaving_atom": 95}, {"atoms": "Si2–H15", "group": "H", "length_ang": 1.479, "bond_order": 0.85, "charge": -0.21, "angle_from_the_leaving_atom": 117}]}, {"point": "saddle 2", "what": "Between the two ends of its descents, Si2–O3 breaks and H24 moves from O11 to O3.", "unstable_mode_per_cm": "462i", "that_mode_mostly_changes": ["O3–H24", "O11–H24"], "free_energy_at_25_C_kJ_per_mol": {"ωB97M-V": 63.0, "PBE0-D3(BJ)": 57.3, "r²SCAN-D4": 52.6, "LC-ωPBE-D3(BJ)": 59.5, "ωB97M-V in C-PCM": 61.6}, "energy_without_thermal_terms_by_ωB97M-V_kJ_per_mol": 0.3, "centre": "Si2", "centre's_charge": 1.33, "centre's_neighbours": [{"atoms": "Si2–O3", "group": "O(Si), which leaves", "length_ang": 1.901, "bond_order": 0.42, "charge": -0.94, "hydrogen_bonds_accepted": 1}, {"atoms": "Si2–O1", "group": "OH", "length_ang": 1.687, "bond_order": 0.69, "charge": -0.87, "hydrogen_bonds_accepted": 1, "angle_from_the_leaving_atom": 89}, {"atoms": "Si2–O9", "group": "O(P)", "length_ang": 1.819, "bond_order": 0.48, "charge": -0.98, "hydrogen_bonds_accepted": 0, "angle_from_the_leaving_atom": 178}, {"atoms": "Si2–H14", "group": "H", "length_ang": 1.473, "bond_order": 0.85, "charge": -0.22, "angle_from_the_leaving_atom": 87}, {"atoms": "Si2–H15", "group": "H", "length_ang": 1.476, "bond_order": 0.86, "charge": -0.21, "angle_from_the_leaving_atom": 91}], "other_changing_bonds": [{"atoms": "O3–H24", "length_ang": 1.259, "bond_order": 0.37}, {"atoms": "O11–H24", "length_ang": 1.162, "bond_order": 0.46}]}, {"point": "the products' complex", "molecules": "SiH₅PO₅ + SiH₄O + 3 H₂O", "free_energy_at_25_C_kJ_per_mol": {"ωB97M-V": 36.3, "PBE0-D3(BJ)": 28.7, "r²SCAN-D4": 30.5, "LC-ωPBE-D3(BJ)": 35.3, "ωB97M-V in C-PCM": 37.8}, "energy_without_thermal_terms_by_ωB97M-V_kJ_per_mol": -33.3, "centre": "Si2", "centre's_charge": 1.37, "centre's_neighbours": [{"atoms": "Si2–O3", "group": "OH(Si), which leaves", "length_ang": 4.153, "bond_order": 0, "charge": -0.9, "hydrogen_bonds_accepted": 1}, {"atoms": "Si2–O1", "group": "OH", "length_ang": 1.637, "bond_order": 0.8, "charge": -0.91, "hydrogen_bonds_accepted": 1}, {"atoms": "Si2–O9", "group": "O(P)", "length_ang": 1.673, "bond_order": 0.66, "charge": -0.98, "hydrogen_bonds_accepted": 0}, {"atoms": "Si2–H14", "group": "H", "length_ang": 1.473, "bond_order": 0.9, "charge": -0.18}, {"atoms": "Si2–H15", "group": "H", "length_ang": 1.472, "bond_order": 0.89, "charge": -0.18}]}], "barrier": {"at_25_C_kJ_per_mol": {"ωB97M-V": 63.6, "PBE0-D3(BJ)": 64.1, "r²SCAN-D4": 59.6, "LC-ωPBE-D3(BJ)": 66.2, "ωB97M-V in C-PCM": 61.6}, "range_over_the_methods_kJ_per_mol": 6.6, "that_range_as_percent_of_ωB97M-V's_barrier": 10, "by_ωB97M-V_it_runs": "from the separate reactants to saddle 1", "its_parts_by_ωB97M-V_kJ_per_mol": {"energy_in_a_vacuum": -100.0, "the_continuum": 89.9, "zero_point_energy": 13.6, "thermal_enthalpy": -5.0, "minus_T_times_entropy": 65.1}, "the_same_rise_by_the_structures'_B3LYP-D4_kJ_per_mol": 70.1}, "rates": [{"celsius": 25, "barrier_by_ωB97M-V_kJ_per_mol": 63.6, "log10_of_the_rate_per_second_with_1_mol_per_L_of_etchant": {"ωB97M-V": 1.6, "PBE0-D3(BJ)": 1.6, "r²SCAN-D4": 2.4, "LC-ωPBE-D3(BJ)": 1.2, "ωB97M-V in C-PCM": 2.0}, "log10_of_the_dilute_rate_constant_from_the_separate_reactants_by_ωB97M-V_L_per_mol_s": 1.6}, {"celsius": 80, "barrier_by_ωB97M-V_kJ_per_mol": 75.4, "log10_of_the_rate_per_second_with_1_mol_per_L_of_etchant": {"ωB97M-V": 1.7, "PBE0-D3(BJ)": 1.6, "r²SCAN-D4": 2.3, "LC-ωPBE-D3(BJ)": 1.3, "ωB97M-V in C-PCM": 2.1}}, {"celsius": 160, "barrier_by_ωB97M-V_kJ_per_mol": 92.3, "log10_of_the_rate_per_second_with_1_mol_per_L_of_etchant": {"ωB97M-V": 1.8, "PBE0-D3(BJ)": 1.8, "r²SCAN-D4": 2.3, "LC-ωPBE-D3(BJ)": 1.5, "ωB97M-V in C-PCM": 2.1}}], "another_path": {"mechanism": "associative: the centre takes a new group, and the bond breaks afterwards", "points": ["the reactants' complex", {"point": "saddle 3", "what": "Between the two ends of its descents, Si2–O9 forms, H23 moves from O11 to O1 and H25 moves from O7 to O11.", "unstable_mode_per_cm": "578i", "that_mode_mostly_changes": ["O11–H23", "O1–H23"], "free_energy_at_25_C_kJ_per_mol": {"ωB97M-V": 62.8, "PBE0-D3(BJ)": 57.6, "r²SCAN-D4": 53.2, "LC-ωPBE-D3(BJ)": 59.1, "ωB97M-V in C-PCM": 66.5}, "energy_without_thermal_terms_by_ωB97M-V_kJ_per_mol": 6.0, "centre": "Si2", "centre's_charge": 1.34, "centre's_neighbours": [{"atoms": "Si2–O3", "group": "O(Si), which leaves", "length_ang": 1.733, "bond_order": 0.58, "charge": -1.05, "hydrogen_bonds_accepted": 0}, {"atoms": "Si2–O1", "group": "OH₂", "length_ang": 1.735, "bond_order": 0.59, "charge": -0.77, "hydrogen_bonds_accepted": 1, "angle_from_the_leaving_atom": 93}, {"atoms": "Si2–O9", "group": "O(P)", "length_ang": 1.931, "bond_order": 0.4, "charge": -1.0, "hydrogen_bonds_accepted": 0, "angle_from_the_leaving_atom": 178}, {"atoms": "Si2–H14", "group": "H", "length_ang": 1.472, "bond_order": 0.87, "charge": -0.21, "angle_from_the_leaving_atom": 95}, {"atoms": "Si2–H15", "group": "H", "length_ang": 1.48, "bond_order": 0.85, "charge": -0.23, "angle_from_the_leaving_atom": 95}], "other_changing_bonds": [{"atoms": "O1–H23", "length_ang": 1.203, "bond_order": 0.42}, {"atoms": "O11–H23", "length_ang": 1.213, "bond_order": 0.41}]}, {"point": "intermediate 2", "what": "an adduct", "molecules": "Si₂H₉PO₆ + 3 H₂O", "free_energy_at_25_C_kJ_per_mol": {"ωB97M-V": 37.6, "PBE0-D3(BJ)": 39.2, "r²SCAN-D4": 39.5, "LC-ωPBE-D3(BJ)": 36.2, "ωB97M-V in C-PCM": 35.7}, "energy_without_thermal_terms_by_ωB97M-V_kJ_per_mol": -23.3, "centre": "Si2", "centre's_charge": 1.33, "centre's_neighbours": [{"atoms": "Si2–O3", "group": "O(Si), which leaves", "length_ang": 1.648, "bond_order": 0.71, "charge": -1.01, "hydrogen_bonds_accepted": 0}, {"atoms": "Si2–O1", "group": "OH₂", "length_ang": 2.101, "bond_order": 0.3, "charge": -0.72, "hydrogen_bonds_accepted": 0, "angle_from_the_leaving_atom": 87}, {"atoms": "Si2–O9", "group": "O(P)", "length_ang": 1.777, "bond_order": 0.52, "charge": -0.98, "hydrogen_bonds_accepted": 0, "angle_from_the_leaving_atom": 97}, {"atoms": "Si2–H14", "group": "H", "length_ang": 1.47, "bond_order": 0.87, "charge": -0.2, "angle_from_the_leaving_atom": 118}, {"atoms": "Si2–H15", "group": "H", "length_ang": 1.468, "bond_order": 0.88, "charge": -0.19, "angle_from_the_leaving_atom": 116}]}, {"point": "saddle 4", "what": "Between the two ends of its descents, Si2–O3 breaks, H21 moves from O8 to O3, H23 moves from O1 to O10, H26 moves from O10 to O12 and H27 moves from O12 to O7.", "unstable_mode_per_cm": "544i", "that_mode_mostly_changes": ["O1–H23", "O10–H23"], "free_energy_at_25_C_kJ_per_mol": {"ωB97M-V": 76.1, "PBE0-D3(BJ)": 63.3, "r²SCAN-D4": 61.5, "LC-ωPBE-D3(BJ)": 66.7, "ωB97M-V in C-PCM": 79.7}, "energy_without_thermal_terms_by_ωB97M-V_kJ_per_mol": 24.7, "centre": "Si2", "centre's_charge": 1.36, "centre's_neighbours": [{"atoms": "Si2–O3", "group": "OH(Si), which leaves", "length_ang": 2.028, "bond_order": 0.33, "charge": -0.88, "hydrogen_bonds_accepted": 0}, {"atoms": "Si2–O1", "group": "OH₂", "length_ang": 1.794, "bond_order": 0.5, "charge": -0.78, "hydrogen_bonds_accepted": 0, "angle_from_the_leaving_atom": 176}, {"atoms": "Si2–O9", "group": "O(P)", "length_ang": 1.663, "bond_order": 0.69, "charge": -0.98, "hydrogen_bonds_accepted": 0, "angle_from_the_leaving_atom": 88}, {"atoms": "Si2–H14", "group": "H", "length_ang": 1.474, "bond_order": 0.87, "charge": -0.2, "angle_from_the_leaving_atom": 85}, {"atoms": "Si2–H15", "group": "H", "length_ang": 1.47, "bond_order": 0.87, "charge": -0.2, "angle_from_the_leaving_atom": 86}], "other_changing_bonds": [{"atoms": "O1–H23", "length_ang": 1.206, "bond_order": 0.42}, {"atoms": "O3–H21", "length_ang": 1.056, "bond_order": 0.59}, {"atoms": "O8–H21", "length_ang": 1.43, "bond_order": 0.23}, {"atoms": "O10–H23", "length_ang": 1.207, "bond_order": 0.42}, {"atoms": "O10–H26", "length_ang": 1.024, "bond_order": 0.66}, {"atoms": "O12–H26", "length_ang": 1.556, "bond_order": 0.18}], "other_imaginary_modes_counted_as_real_per_cm": ["2i"]}, "the products' complex"], "barrier_at_25_C_kJ_per_mol": {"ωB97M-V": 76.1, "PBE0-D3(BJ)": 63.3, "r²SCAN-D4": 61.5, "LC-ωPBE-D3(BJ)": 66.7, "ωB97M-V in C-PCM": 79.7}}, "net_reaction": {"about": "That bond's reaction with the neutral reagent, between separate molecules in the continuum with no explicit water, each at 1 mol/L but for water, which is pure. Against eight measured equilibria, ωB97M-V's net reactions are 28 kJ/mol (109%) too favourable for the four in which HF replaces a borate's OH, and 6 (47%) off on average for the rest.", "smiles": "O=P(O)(O)O + O[SiH2]O[SiH3] >> O=P(O)(O)O[SiH2]O + O[SiH3]", "free_energy_at_25_C_kJ_per_mol": {"ωB97M-V": 10.3, "PBE0-D3(BJ)": 10.6, "r²SCAN-D4": 11.3, "LC-ωPBE-D3(BJ)": 9.8, "CCSD(T)": 10.7, "ωB97M-V in C-PCM": 11.9}, "energy_without_thermal_terms_by_ωB97M-V_kJ_per_mol": 5.9}, "other_saddles_or_held_points": {"about": "These are the structures' own B3LYP-D4 energies, with no thermal terms, above the reactants' complex. None is on the paths above.", "list": [{"between": ["the products' complex", "an adduct"], "is_a_saddle": true, "energy_kJ_per_mol": 50.0, "changing_bonds_ang": ["Si–O 2.50"]}, {"between": ["the reactants' complex", "an adduct"], "is_a_saddle": true, "energy_kJ_per_mol": 58.7, "changing_bonds_ang": ["Si–O 1.86", "O–H 1.23", "O–H 1.19", "O–H 1.02"]}, {"between": ["intermediate 2", "an adduct"], "is_a_saddle": true, "energy_kJ_per_mol": 61.3, "changing_bonds_ang": ["Si–O 1.94", "O–H 1.10", "O–H 1.36"]}]}, "starts_in_the_search": 10144, "series": ["Si–OSiH₃, with OH or H on the centre, in which what changes is the number of H groups on the centre", "SiH₂(OH)–OSiH₃ with each etchant"], "structures_ang": {"the separate cluster": ["O -1.043 -1.173 1.556", "Si -1.150 -0.812 -0.051", "O 0.194 -0.055 -0.597", "Si 1.267 1.188 -0.461", "H -0.417 -1.856 1.844", "H -1.301 -2.042 -0.856", "H -2.314 0.089 -0.155", "H 2.068 1.238 -1.705", "H 2.157 0.955 0.702", "H 0.539 2.468 -0.278"], "the reactants' complex": ["O 0.121 -0.549 1.940", "Si 1.056 0.804 1.964", "O 1.734 1.078 0.486", "Si 2.860 0.464 -0.567", "O -1.896 -0.591 0.195", "P -1.542 -1.082 -1.173", "O -0.883 -2.497 -1.177", "O -2.801 -1.232 -2.124", "O -0.611 -0.129 -1.973", "O -2.499 2.084 0.522", "O -0.398 2.271 -1.184", "O 0.825 -2.919 0.692", "H -0.683 -0.546 1.348", "H 0.250 2.001 2.273", "H 2.115 0.552 2.962", "H 2.681 1.162 -1.858", "H 2.653 -0.993 -0.739", "H 4.219 0.714 -0.033", "H -0.551 0.863 -1.664", "H -0.181 -2.674 -0.444", "H -3.506 -1.814 -1.790", "H -2.274 2.337 1.430", "H -2.376 1.106 0.490", "H 0.398 2.209 -0.624", "H -1.151 2.357 -0.542", "H 1.727 -2.862 0.340", "H 0.715 -2.114 1.250"], "saddle 1": ["O -1.431 -1.248 0.835", "Si -1.196 0.324 1.418", "O 0.367 0.904 1.440", "Si 1.707 0.546 2.346", "O -1.024 0.696 -0.736", "P -0.091 0.525 -1.890", "O 0.379 1.883 -2.511", "O -0.790 -0.219 -3.082", "O 1.238 -0.222 -1.530", "O 0.863 -2.411 -0.228", "O -2.289 -1.933 -1.794", "O 0.896 3.195 -0.299", "H -1.710 -1.862 1.534", "H -1.368 0.010 2.881", "H -2.240 1.331 1.180", "H 1.494 0.927 3.763", "H 2.831 1.323 1.779", "H 2.000 -0.905 2.268", "H 1.139 -1.105 -1.024", "H 0.650 2.513 -1.764", "H -1.405 -0.941 -2.715", "H 0.038 -2.124 0.226", "H 1.516 -2.524 0.481", "H -2.055 -2.865 -1.922", "H -2.038 -1.729 -0.863", "H 0.698 2.482 0.346", "H 1.824 3.429 -0.139"], "intermediate 1": ["O -1.381 -1.292 0.768", "Si -1.133 0.328 1.259", "O 0.435 0.952 1.357", "Si 1.638 0.604 2.440", "O -1.019 0.668 -0.649", "P -0.130 0.529 -1.858", "O 0.284 1.910 -2.445", "O -0.903 -0.184 -3.010", "O 1.206 -0.218 -1.562", "O 0.896 -2.430 -0.322", "O -2.330 -1.956 -1.785", "O 0.982 3.198 -0.309", "H -1.603 -1.867 1.518", "H -1.223 -0.024 2.741", "H -2.244 1.303 1.202", "H 1.329 1.154 3.782", "H 2.875 1.233 1.922", "H 1.824 -0.864 2.546", "H 1.136 -1.124 -1.076", "H 0.614 2.525 -1.696", "H -1.501 -0.930 -2.635", "H 0.070 -2.170 0.150", "H 1.559 -2.561 0.374", "H -2.073 -2.872 -1.973", "H -2.054 -1.794 -0.850", "H 0.816 2.486 0.349", "H 1.930 3.395 -0.237"], "saddle 2": ["O -0.219 -1.125 -0.122", "Si 0.113 0.064 1.028", "O -1.752 0.251 1.344", "Si -2.660 -0.311 2.614", "O 1.907 1.108 -1.604", "P 2.675 0.325 -0.593", "O 3.923 1.130 -0.020", "O 3.328 -0.982 -1.187", "O 1.891 -0.072 0.672", "O 1.489 -2.810 -1.384", "O -2.589 1.540 -0.522", "O -0.704 1.494 -2.290", "H -1.158 -1.338 -0.222", "H 0.104 1.489 0.652", "H 0.325 -0.365 2.424", "H -4.082 -0.021 2.317", "H -2.460 -1.773 2.769", "H -2.263 0.364 3.874", "H 0.228 1.327 -1.995", "H 4.462 1.575 -0.697", "H 2.668 -1.748 -1.309", "H 1.675 -3.583 -0.829", "H 0.799 -2.293 -0.894", "H -2.240 0.938 0.408", "H -2.735 2.466 -0.262", "H -1.839 1.538 -1.221", "H -0.887 0.810 -2.952"], "the products' complex": ["O -1.719 -1.291 -0.633", "Si -2.256 0.244 -0.449", "O 0.955 -0.504 2.076", "Si 0.491 0.901 2.827", "O 1.376 2.085 -0.807", "P -0.046 2.091 -1.466", "O -0.001 1.216 -2.776", "O -0.511 3.460 -1.750", "O -0.963 1.304 -0.449", "O 0.526 -1.311 -2.226", "O -0.767 -2.531 1.468", "O 2.189 -0.347 -0.310", "H -0.304 -1.528 -1.740", "H -3.107 0.565 -1.608", "H -2.916 0.436 0.852", "H 0.764 0.744 4.276", "H -0.961 1.133 2.641", "H 1.255 2.051 2.290", "H 1.760 1.171 -0.605", "H 1.721 -0.850 -1.021", "H 1.436 -0.456 1.208", "H 0.643 -1.986 -2.913", "H -1.394 -1.791 0.182", "H -1.420 -2.651 2.175", "H -0.141 -1.843 1.802", "H 0.260 0.249 -2.664", "H 3.132 -0.564 -0.381"], "saddle 3": ["O -0.224 0.885 0.011", "Si 0.457 -0.068 1.290", "O 1.963 0.786 1.232", "Si 3.369 0.580 0.425", "O -2.716 -3.031 1.478", "P -2.122 -1.901 0.531", "O -3.277 -1.228 -0.147", "O -1.218 -2.718 -0.478", "O -1.256 -0.957 1.360", "O -0.083 -1.090 -2.216", "O -2.559 1.241 -0.491", "O 0.979 2.998 -0.996", "H 0.311 1.669 -0.324", "H 0.149 0.332 2.673", "H 1.020 -1.376 0.887", "H 4.133 1.853 0.448", "H 4.202 -0.480 1.052", "H 3.133 0.194 -0.994", "H -2.059 -3.506 2.017", "H 1.601 2.798 -1.714", "H -0.763 -2.150 -1.179", "H -0.046 -0.268 -1.691", "H -1.390 1.083 -0.208", "H -2.973 1.819 0.172", "H -2.970 0.320 -0.377", "H 0.844 -1.311 -2.398", "H 1.494 3.525 -0.363"], "intermediate 2": ["O -1.319 -2.346 -1.902", "Si -1.183 -0.446 -1.016", "O 0.437 -0.538 -1.301", "Si 1.829 0.333 -1.239", "O -0.249 0.561 2.116", "P -1.117 1.467 1.321", "O -0.768 2.990 1.419", "O -2.591 1.386 1.913", "O -1.182 1.129 -0.193", "O 1.368 3.906 0.281", "O 0.101 -3.734 -0.152", "O 0.835 -1.951 1.799", "H -0.802 -2.971 -1.308", "H -1.737 -1.207 0.112", "H -2.012 -0.010 -2.147", "H 1.698 1.578 -2.037", "H 2.905 -0.508 -1.812", "H 2.172 0.691 0.157", "H 0.424 -1.057 1.868", "H 2.169 3.444 0.579", "H -3.254 1.926 1.447", "H 1.355 3.782 -0.682", "H -0.917 -2.418 -2.784", "H -0.379 -4.443 0.302", "H 0.347 -3.087 0.559", "H 0.082 3.306 0.959", "H 1.787 -1.782 1.741"], "saddle 4": ["O -0.697 -1.352 -1.945", "Si -0.972 -0.752 -0.277", "O -1.280 0.046 1.561", "Si -2.727 0.597 2.196", "O 1.610 2.255 -0.022", "P 1.566 0.792 0.589", "O 2.912 0.173 0.392", "O 1.012 0.825 2.003", "O 0.495 0.032 -0.319", "O 1.408 -2.221 -2.741", "O -0.695 3.535 0.217", "O 3.146 -2.180 -0.836", "H -1.432 -1.828 -2.365", "H -2.222 -0.060 -0.640", "H -0.998 -2.063 0.387", "H -3.738 -0.454 1.951", "H -3.132 1.856 1.528", "H -2.529 0.824 3.644", "H 0.745 2.758 0.075", "H 2.971 -2.872 -0.180", "H -0.354 0.409 1.917", "H 1.749 -1.639 -3.441", "H 0.356 -1.783 -2.341", "H -0.943 3.621 1.152", "H -1.408 3.007 -0.175", "H 2.098 -2.208 -1.985", "H 3.057 -1.316 -0.345"]}, "run_times": ["search by a learned potential (OrbMol-v2) plus a model of solvation (27 atoms): 791 s on 32 vCPUs (AMD EPYC).", "convergence of saddles, with the descents to their ends, by B3LYP-D4 in C-PCM water, in PySCF, 10 runs (27 atoms): 336 to 1,580 s each on 8 vCPUs (AMD EPYC, Intel Xeon).", "relaxation of the lowest candidates by B3LYP-D4 in C-PCM water, in PySCF, 4 runs (27 atoms): 426 to 546 s each on 8 vCPUs (AMD EPYC, Intel Xeon).", "vibrations by B3LYP-D4 in C-PCM water, in PySCF, 9 runs (27 atoms): 457 to 1,109 s each on 32 vCPUs (AMD EPYC, Intel Xeon).", "def2-TZVPD single points in PySCF, in four functionals in SMD water, and in ωB97M-V also in C-PCM and a vacuum, 16 runs (6 to 27 atoms): 39 to 1,311 s each on 4 vCPUs (AMD EPYC, Intel Xeon).", "search by a learned potential (OrbMol-v2) plus a model of solvation, 3 runs (6 to 10 atoms): 18 to 256 s each on 4 vCPUs (AMD EPYC).", "relaxation of the lowest candidates by B3LYP-D4 in C-PCM water, in PySCF, 5 runs (6 to 17 atoms): 17 to 348 s each on 4 vCPUs (AMD EPYC).", "vibrations by B3LYP-D4 in C-PCM water, in PySCF, 4 runs (6 to 12 atoms): 21 to 272 s each on 4 vCPUs (AMD EPYC, Intel Xeon).", "search by a learned potential (OrbMol-v2) plus a model of solvation, 2 runs (12 to 17 atoms): 94 to 428 s each on 16 vCPUs (AMD EPYC, Intel Xeon).", "vibrations by B3LYP-D4 in C-PCM water, in PySCF (17 atoms): 212 s on 16 vCPUs (AMD EPYC)."]}